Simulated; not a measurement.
{"step": "BHCl* → BCl* + H*", "face": "Rh(111)", "about": "Part of a network of reactions for the thermal atomic layer deposition of Rh on itself. The slab was cut from the crystal at rev-vdW-DF2's lattice (a = 3.811 Å), and is 6.6 Å thick, with its lowest 50% of atoms held. In rev-vdW-DF2's tests of this slab with Cl, CO and an adatom, a finer k-mesh than the energies' moved an energy of adsorption by up to 0.01 eV (0.6%), a wider cell (where the site was the same) by 0.04 eV (2.1%), and more held layers by 0.06 eV (3.0%), where the percentages are of those energies' mean size. The clean slab has no moment in rev-vdW-DF2, but r²SCAN+rVV10 has a magnetic state that is 3 meV an atom lower, which isn't used.", "method": "Plane-wave PAW DFT in our DFT code. rev-vdW-DF2 made the structures and vibrations, from starts that learned potentials proposed, and r²SCAN+rVV10, optB88-vdW and RPBE are single points on those structures. optB88-vdW is close kin to rev-vdW-DF2, so their agreement shows little, and RPBE has no dispersion, so it binds large fragments too weakly. A star marks what is adsorbed. Each fragment is alone in its cell on a clean face, where a film that grows is crowded and rough. Energies are electronic, with no zero-point energy unless they say so. The slab is Rh64, with its lowest 32 atoms held, in a cell of 1.01 nm² by 22.5 Å, with a dipole correction. Its k-mesh is 2×2 shifted for structures and 3×3 shifted for energies, which are extrapolated from a Gaussian smearing of 0.2 eV. Each energy had a search for lower electronic states. rev-vdW-DF2's also tested for a magnet, and the other methods have spin only where it found one. Wavenumbers are with the slab held still, so by the reduced mass the stretch of a bond to one of its atoms is too low, by up to about half where that atom is much the lighter. Reactants and products are each at their lowest found, and apart, from runs that aren't among those timed here. Atoms count as bonded within 1.22 times the sum of their covalent radii plus 0.1 Å, and hollows of different stacking aren't told apart.", "search": "The learned potential PET-MAD began 18 scans and 40 guesses with the bonds half made, and refined the lowest, which it also tried at 24 other places. Another learned potential climbed from 32 copies of the lowest tops. DFT tried 2 of the lowest paths, and a lower one may exist. Moves between sites and conformers are taken to be faster than the step. One calculator jumped between all these structures, which is the likely cause of any warning on its trajectory's energy.", "known_errors": ["Against 15 barriers of small molecules on Ru, Rh, Ir and NiAl, derived from measurements (three are those of functionals that match molecular beams, one of them RPBE), the mean absolute error was 0.41 eV (46% of the mean size) in rev-vdW-DF2, 0.50 (55%) in r²SCAN+rVV10, 0.35 (39%) in optB88-vdW and 0.16 (18%) in RPBE. On average rev-vdW-DF2 put the 7 from the gas 0.56 eV (77%) too low, the 5 splittings on the surface 0.29 eV (31%) too low and the 3 recombinations 0.28 eV (22%) too high. In rev-vdW-DF2, 29 differences between them of over 0.2 eV (0.87 on average) were 58% off, and 86% had the right sign. So rev-vdW-DF2 missed our pass mark (0.2 eV and 25%, with differences under 50% off and 85% right in sign). RPBE met it. Trends between faces are barely tested. No measured case had a halogen, a precursor or a large ligand, or was on Mo or a silicide.", "A random 162 steps were searched again on PET-MAD alone, about three times as hard and from another seed. In rev-vdW-DF2 its top was over 0.1 eV lower (about 14% of a typical barrier) in 24, and that much higher in 11. Only 10 of the lower ones were converged saddles that lead to the products, and those were at most 0.5 eV lower.", "As a test of the program alone, VASP made r²SCAN+rVV10 single points on the same structures for 1099 steps of smaller fragments without spin. Its barriers differed from our DFT code's by a mean 0.004 eV (0.6% of their mean size), and by at most 0.03."], "outcome": "The top is a saddle that was converged on DFT's forces, with a negative curvature along its mode. DFT relaxations from its two sides gave the structures before and after it. Those could stop at 0.05 eV/Å, so either may be a shelf and no true minimum. The saddle's mode hardly changes the reacting B–H distance, so it's mainly another motion, such as a turn, a slide or an approach to the slab.", "top_above_the_reactants_eV": {"rev-vdW-DF2": 0.03, "r²SCAN+rVV10": 0.02, "optB88-vdW": 0.05, "RPBE": 0.03, "range": "0.03 eV, of values near zero (0.03 eV without RPBE)"}, "reaction_energy_eV": {"rev-vdW-DF2": -0.92, "r²SCAN+rVV10": -0.99, "optB88-vdW": -0.84, "RPBE": -1.02, "range": "0.18 eV, 19% of their mean size (0.15 eV without RPBE)", "signs": "agree"}, "rates": {"about": "By transition-state theory, at kT/h over the highest in free energy of the top and the two sides, with no tunnelling, diffusion or count of equivalent paths. Where two fragments meet, a constant is per site, and is to be multiplied by both coverages. The adsorbate's atoms vibrate harmonically on a rigid slab, with imaginary modes and those under 50 cm⁻¹ raised to that, which understates the entropy of what is loosely bound.", "°C": [200, 300, 400], "forward": {"rev-vdW-DF2_zero_point_change_to_the_top_eV": -0.03, "rev-vdW-DF2_prefactor_over_the_top_at_300_°C_per_s": "5.0e+12", "log10_rate_constant_per_s": {"rev-vdW-DF2": [12.6, 12.6, 12.7], "r²SCAN+rVV10": [12.7, 12.8, 12.8], "optB88-vdW": [12.4, 12.5, 12.5], "RPBE": [12.7, 12.7, 12.7], "range": [0.3, 0.3, 0.3], "range_without_RPBE": [0.3, 0.3, 0.3]}}, "backward": {"rev-vdW-DF2_zero_point_change_to_the_top_eV": 0.02, "rev-vdW-DF2_prefactor_over_the_top_at_300_°C_per_s": "7.3e+12", "log10_rate_constant_per_s": {"rev-vdW-DF2": [2.4, 4.3, 5.6], "r²SCAN+rVV10": [1.8, 3.8, 5.1], "optB88-vdW": [3.0, 4.8, 6.0], "RPBE": [1.4, 3.5, 4.9], "range": [1.6, 1.3, 1.1], "range_without_RPBE": [1.2, 1.0, 0.9]}}}, "in_rev-vdW-DF2": {"apart": {"BHCl*": "B to 2 Rh; Cl to 1 Rh", "BCl*": "B to 3 Rh", "H*": "H to 3 Rh"}, "along_the_path": {"before": {"eV_against_the_top_on_the_structures_mesh": -0.03, "parting_B1–H2_Å": 1.21, "bonded": "B to 2 Rh; Cl to 1 Rh"}, "top": {"eV_against_the_top_on_the_structures_mesh": 0.0, "parting_B1–H2_Å": 1.22, "bonded": "B to 3 Rh; Cl to 1 Rh"}, "after": {"eV_against_the_top_on_the_structures_mesh": -1.03, "parting_B1–H2_Å": 3.2, "bonded": "B to 3 Rh; H to 3 Rh"}}, "at_the_top": {"bonds_to_the_slab_Å": {"B1–Rh(s)": [2.1, 2.13, 2.45], "Cl3–Rh(s)": [2.42]}, "own_bonds_Å": {"B1–H2": 1.22, "B1–Cl3": 1.9}, "bader_charge_e": -0.02, "bader_charges_e": {"B1": 1.03, "H2": -0.51, "Cl3": -0.54}, "work_function_eV": {"clean": 5.43, "with_it": 5.38}, "d_band_centre_of_the_bonded_atoms_when_clean_eV": -1.77, "largest_move_of_a_slab_atom_Å": 0.09, "wavenumbers_cm-1": "119i 55 140 242 321 367 534 829 2413", "structure_Å": "B1 0.00 0.00 1.61; H2 -0.87 0.24 2.43; Cl3 1.51 -0.74 2.48; Rh(s) -1.11 -0.97 0.07; Rh(s) 1.65 -0.97 0.07; Rh(s) 0.27 1.42 0.08"}}, "run_times": ["a search for a fragment's poses with the learned potential PET-MAD (67 atoms): 157 s on 16 vCPUs (AMD EPYC).", "a search for a step's saddles with the learned potential PET-MAD (67 atoms): 267 s on 16 vCPUs (AMD EPYC).", "rev-vdW-DF2 search for a saddle and its ends in our DFT code, with the learned potential PET-MAD choosing the steps (67 atoms): 757 s on 16 vCPUs (Intel Xeon).", "rev-vdW-DF2 relaxation of a slab in our DFT code (64 atoms): 27 s on 16 vCPUs (AMD EPYC).", "rev-vdW-DF2 single point on a slab in our DFT code, with a search for lower electronic states, 3 runs (64 to 67 atoms): 21 to 369 s each on 16 vCPUs (AMD EPYC, Intel Xeon).", "r²SCAN+rVV10 single point on a slab in our DFT code, with a search for lower electronic states, 2 runs (64 to 67 atoms): 103 to 159 s each on 16 vCPUs (AMD EPYC).", "optB88-vdW single point on a slab in our DFT code, with a search for lower electronic states, 2 runs (64 to 67 atoms): 43 to 216 s each on 16 vCPUs (AMD EPYC, Intel Xeon).", "RPBE single point on a slab in our DFT code, with a search for lower electronic states, 2 runs (64 to 67 atoms): 26 to 106 s each on 16 vCPUs (AMD EPYC, Intel Xeon).", "searches for saddles and their ends with a learned potential, and not DFT (67 atoms): 13 s on one shared H100.", "rev-vdW-DF2 force constants of an adsorbate by finite differences in our DFT code (67 atoms): 601 s on 16 vCPUs (Intel Xeon)."]}